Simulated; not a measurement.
{"formula": "Li2CoSiO4", "space_group": "Pmn2_1", "property": "band gap", "method": {"name": "HSE06, without phonons or spin–orbit coupling", "program": "dft", "known_error": "In our tests on 44 magnetic insulators of 3d metals, HSE06 missed the measured gap, mostly an edge of absorption, by 0.7 eV on average, and was usually too wide."}, "notes": ["Whether the gap is direct is judged in the zone of the magnetic cell, which is twice as large as the crystal's primitive cell and folds its bands.", "Excitations within a partly filled d shell can absorb light far below this gap.", "The remaining notes are on the crystal's structure and ground state.", "r²SCAN+U can choose the wrong magnetic order, or give one to a crystal that really has none."], "structure": {"cell": {"a": 6.137, "b": 5.371, "c": 4.922}, "sites": [["Li", "4b", 0.2483, 0.1668, 0], ["Co", "2a", 0, 0.3389, 0.499], ["Si", "2a", 0, 0.6741, 0.9926], ["O", "2a", 0, 0.3827, 0.0942], ["O", "2a", 0, 0.6767, 0.6602], ["O", "4b", 0.2179, 0.8188, 0.1028]], "relaxed_in": "r²SCAN+U (U = 2.3 eV on Co)", "starting_structure": "a calculated one from the Materials Project"}, "values": {"band_gap_eV": 4.98, "gap_type": "indirect, but nearly direct", "least_direct_gap_eV": 5.0, "sizes_of_the_largest_moments_within_atomic_spheres_μB": {"Co": 2.53}}, "ground_state": {"method": "r²SCAN+U", "program": "dft", "energy_above_hull_meV_per_atom": 0, "band_gap_eV": 3.84, "magnetic_order": "antiferromagnetic"}, "run_times": {"this_property": ["HSE06 single point with band energies (32 atoms, 16 k-points, bands at 1 k-point, spin-polarised): 64 s on 16 vCPUs (AMD EPYC)."]}}